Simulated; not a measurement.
{"formula": "La2Zr2O5Se2", "space_group": "I4/mmm", "property": "electronic permittivity and Born charges", "method": {"name": "HSE06 perturbation theory, with the ions held, on the structure from r²SCAN", "program": "dft", "known_error": "In our tests of HSE06 on 19 crystals without moments, the electronic permittivity was typically 2% from the measured one, and at worst 35% too low."}, "notes": ["The indices and the reflectance, at normal incidence, hold well below the gap and above the vibrations, and the polarisability is by Clausius and Mossotti's relation. A single permittivity is a mean over directions, and the single index and the reflectance follow from the mean electronic permittivity. The principal indices are listed lowest first, and the birefringence is their spread.", "Tensors have x along a and y in the plane of a and b, and a Born tensor is that of the atom at its site's listed position, with a row for each direction of the field. An element's sites are numbered in the structure's order.", "The structure's stability wasn't tested in HSE06.", "The remaining notes are on the crystal's structure and ground state.", "The gap in r²SCAN is typically 20 to 30% too narrow, by our tests."], "caution": "Some of these results are doubtful; see the notes after them.", "structure": {"cell": {"a": 4.078, "c": 24.887}, "sites": [["La", "4e", 0, 0, 0.3352], ["Zr", "4e", 0, 0, 0.0783], ["O", "2a", 0, 0, 0], ["O", "8g", 0, 0.5, 0.0995], ["Se", "4e", 0, 0, 0.2041]], "relaxed_in": "r²SCAN", "starting_structure": "a calculated one from the Alexandria database"}, "values": {"electronic_permittivity": 5.08, "refractive_index": 2.25, "principal_refractive_indices": [2.196, 2.282, 2.282], "birefringence": 0.086, "reflectance_below_the_gap": 0.148, "electronic_polarisability_Å3_per_formula_unit": 28.5, "electronic_permittivity_tensor": [[5.21, 0, 0], [0, 5.21, 0], [0, 0, 4.82]], "born_charges_e": [{"site": "La", "mean": 3.8, "tensor": [[4.19, 0, 0], [0, 4.19, 0], [0, 0, 3.01]]}, {"site": "Zr", "mean": 5.82, "tensor": [[5.27, 0, 0], [0, 5.27, 0], [0, 0, 6.91]]}, {"site": "O1", "mean": -3.21, "tensor": [[-0.95, 0, 0], [0, -0.95, 0], [0, 0, -7.74]]}, {"site": "O2", "mean": -2.85, "tensor": [[-2.04, 0, 0], [0, -4.42, 0], [0, 0, -2.1]]}, {"site": "Se", "mean": -2.3, "tensor": [[-2.53, 0, 0], [0, -2.53, 0], [0, 0, -1.85]]}]}, "ground_state": {"method": "r²SCAN", "program": "dft", "energy_above_hull_meV_per_atom": 15, "magnetic_order": "none"}, "notes_on_the_results": {"notes": ["Those differ slightly, which adds to the error of any difference between the runs, and can by itself fail a check.", "The field's k-mesh was a little too coarse. So HSE06's response is corrected by two thirds of the change that r²SCAN shows from that mesh to a converged one, since HSE06's electronic permittivity changed by about that share in our tests. Uncorrected, the mean electronic permittivity is 5.02."]}, "run_times": {"this_property": ["HSE06 single point (11 atoms, 25 k-points): 18 s on 16 vCPUs (Intel Xeon).", "HSE06 DFPT permittivity and Born charges with their ground state (11 atoms, 25 k-points): 6.6 min on 16 vCPUs (Intel Xeon).", "r²SCAN DFPT permittivity and Born charges with their ground state (11 atoms, 25 k-points): 2.2 min on 4 vCPUs (Intel Xeon).", "r²SCAN DFPT permittivity and Born charges with their ground state (11 atoms, 100 k-points, further k-points of its own for the field's response): 17 s on 16 vCPUs (AMD EPYC).", "Together these used 2.1 vCPU-hours."]}}